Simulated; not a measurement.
{"formula": "Tl3Cu3Ta2S8", "space_group": "C2", "property": "orbital make-up of the electronic states", "method": {"name": "r²SCAN+rVV10, with Löwdin's projections of the states", "program": "our DFT code", "known_error": "In our tests on 61 crystals, our DFT code and VASP agreed within 0.05 eV on a centre and 1 point on a share nine times in ten, but another choice of orbitals often changes a share by 10 to 60% of itself, and typically moves a centre by 0.1 eV, or by 0.3 for an early metal's d and 0.7 for a metal's p."}, "notes": ["Our DFT code projects the states on free atoms' orbitals, made orthogonal by Löwdin's method, and our own script averages over energy, so counts and shares are approximate.", "A shell's centre is the mean energy of the middle 80% of its filled states, over all its element's atoms, and its marks are the means around their 10% and 90% points. Its count includes its share of the bonds, so a formally empty shell has one too.", "Energies are from the valence-band top, and states are counted down to −12 eV, or −17 for Tl 6s, Tl 6p, Ta 5d and S 3p. A shell may have gaps between its marks, so its centre is a mean and needn't be a level. Weight in a distant band can pull a mark far out, and the centre too.", "The shares of the highest filled and the lowest empty state are means over any states that are degenerate with them. Those within 0.3 eV can differ, since a flatter band nearby can outweigh that state.", "The rest of the states lies in shells that aren't named, such as most elements' outer s, or in no orbital, as between the atoms. Most metals' empty p shells aren't projected on, so their neighbours' counts and shares take in part of that weight.", "These states are calculated without spin–orbit coupling, which would split Ta 5d and Tl 6p.", "The remaining notes are on the crystal's structure and ground state.", "r²SCAN+rVV10 puts Cu's and Ag's filled d levels too high, so such a compound's gap is typically 0.6 to 1.1 eV too narrow, and can close.", "With spin–orbit coupling a gap in r²SCAN+rVV10 is usually too narrow, so it needn't be nearer the real one than the gap without."], "values": {"filled_shells": {"Tl 6s": {"electrons_per_atom": 1.9, "centre_eV": -4.49, "lower_mark_eV": -5.9, "upper_mark_eV": -1.7}, "Tl 6p": {"electrons_per_atom": 0.9, "centre_eV": null, "lower_mark_eV": null, "upper_mark_eV": -1.0}, "Cu 3d": {"electrons_per_atom": 9.6, "centre_eV": -2.07, "lower_mark_eV": -3.8, "upper_mark_eV": -0.6}, "Ta 5d": {"electrons_per_atom": 3.8, "centre_eV": null, "lower_mark_eV": null, "upper_mark_eV": -1.2}, "S 3p": {"electrons_per_atom": 4.6, "centre_eV": -2.94, "lower_mark_eV": -5.0, "upper_mark_eV": -0.7}}, "shares_within_0.3_eV_of_the_valence_band_top_percent": {"S 3p": 57, "Cu 3d": 37, "Ta 5d": 2, "Tl 6p": 1, "Tl 6s": 1, "the rest": 2}, "shares_within_0.3_eV_of_the_conduction_band_bottom_percent": {"Ta 5d": 38, "Tl 6p": 30, "S 3p": 17, "Cu 3d": 4, "the rest": 11}, "shares_of_the_highest_filled_state_percent": {"S 3p": 63, "Cu 3d": 34, "Tl 6s": 1, "Tl 6p": 1, "the rest": 2}, "shares_of_the_lowest_empty_state_percent": {"Tl 6p": 39, "Ta 5d": 28, "S 3p": 15, "Cu 3d": 8, "the rest": 10}}, "structure": {"cell": {"a": 19.234, "b": 5.514, "c": 7.237, "beta": 96.31}, "sites": [["Tl", "2a", 0, 0, 0], ["Tl", "4c", 0.1785, 0.5091, 0.2071], ["Cu", "2b", 0, 0.747, 0.5], ["Cu", "4c", 0.1263, 0.2452, 0.6808], ["Ta", "4c", 0.1317, 0.7449, 0.6911], ["S", "4c", 0.0383, 0.5094, 0.7564], ["S", "4c", 0.0945, 0.9798, 0.436], ["S", "4c", 0.1663, 1.0016, 0.9319], ["S", "4c", 0.2191, 0.4918, 0.6293]], "relaxed_in": "r²SCAN+rVV10", "starting_structure": "a calculated one from the Materials Project"}, "ground_state": {"method": "r²SCAN+rVV10", "program": "our DFT code", "energy_above_hull_meV_per_atom": 0, "magnetic_order": "none"}, "notes_on_the_results": {"notes": ["Part of Tl 6p lies far down, among the s bands, which pull its lower mark down to −12.9 eV, and can pull its centre too, which comes out at −4.74 eV, so neither is given as a value.", "Part of Ta 5d lies far down, among the s bands, which pull its lower mark down to −9.5 eV, and can pull its centre too, which comes out at −3.50 eV, so neither is given as a value."]}, "run_times": {"this_property": ["Our DFT code, r²SCAN+rVV10 single point with density of states (16 atoms, 100 k-points, 968-point k-mesh for the density of states): 2.3 min on 16 vCPUs (AMD EPYC)."]}}